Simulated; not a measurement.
{"formula": "V2NiSi", "space_group": "P4/mmm", "property": "optical response and colour of a metal", "method": {"name": "r²SCAN", "program": "dft", "known_error": "In our tests on 21 metals, its reflectance near 633 nm missed the measured one by 4 percentage points in the median, but by 19 to 28 in copper, TiN and AuAl₂, and in an earlier test by 38 in VN."}, "notes": ["The spectrum is that of independent particles, without local fields or spin–orbit coupling. The free electrons' damping isn't calculated, but taken as 0.1 eV. The transitions between bands are smeared by 0.1 eV, and their lifetimes, which would smooth peaks and dips, are left out.", "A reflectance is a flat surface's at normal incidence, and the colour is that of its mirror reflection in daylight. They and ε are means over polarisations. The film is free-standing and has that mean ε, and the sunlight is AM1.5G. The sphere is far smaller than the wavelength, and a value for a range is a mean over photon energy.", "These are the figures of the magnetic order that is given, and can change much with that order. The plasma energy and colour can be far off if the moments are false.", "The lowest plasmon is taken as the first energy at which ε₁ rises through zero with an ε₂ under 2, or under 5 if that zero is sharp. The strongest peak of energy loss can lie far higher. Over 8 eV ε₁ often grazes zero, so the plasmon can be many eV wide, and another zero could have counted. Its energy hasn't been tested against measurement.", "The remaining notes are on the crystal's structure and ground state.", "r²SCAN can give a metal moments that are too large, or that the real one lacks, and can choose the wrong order."], "structure": {"cell": {"a": 3.491, "c": 3.997}, "sites": [["V", "2e", 0, 0.5, 0.5], ["Ni", "1a", 0, 0, 0], ["Si", "1c", 0.5, 0.5, 0]], "relaxed_in": "r²SCAN", "starting_structure": "a calculated one from the Alexandria database"}, "values": {"unscreened_plasma_energy_of_free_electrons_eV": 4.07, "least_unscreened_plasma_energy_over_polarisations_eV": 2.93, "polarisation_of_plasmon_and_onset": "across c", "lowest_plasmon_eV": 19.78, "interband_onset_eV": null, "reflectance_percent": {"450 nm": 51, "550 nm": 53, "633 nm": 58, "650 nm": 59}, "permittivity_at_633_nm": {"ε1": -3.0, "ε2": 23}, "interband_ε2": {"0.5 eV": 54, "0.75 eV": 41, "1 eV": 37, "1.25 eV": 32, "1.5 eV": 34, "2 eV": 22, "3 eV": 16, "5 eV": 13}, "plasmonic_quality_−ε1/ε2_at_633_nm": 0.13, "colour_CIELAB": {"L*": 78, "a*": 3, "b*": 3, "C*": 5}, "sunlight_absorbed_by_an_opaque_piece_percent": 42, "daylight_through_a_10_nm_film_percent": 23, "width_of_hyperbolic_range_eV": 0.0, "absorption_of_a_small_sphere_in_water_um2_per_um3": {"400 to 700 nm": 14, "700 to 1350 nm": 4.2}, "mean_interband_ε2_from_800_to_2500_nm": 38}, "ground_state": {"method": "r²SCAN", "program": "dft", "energy_above_hull_meV_per_atom": 51, "magnetic_order": "antiferromagnetic"}, "notes_on_the_results": {"notes": ["The free electrons' plasma energy is 4.07 eV (4.5 across c and 2.9 along c). The plasmon is given for light polarised across c, where the crystal conducts best. That polarisation's ε₁ first rises through zero at 0.86 eV, but with an ε₂ of 42 that is too damped to count as a plasmon. The lowest zero that is sharp, or has little loss, is the plasmon at 19.78 eV.", "For light polarised across c, the ε₂ of the transitions between bands is already over 1 at 0.3 eV, the lowest energy that is looked at, so no onset is given. A clear window, in which it stays under 1 just above the plasmon, is looked for only where the plasmon lies under 5 eV.", "At 633 nm, depending on the polarisation, it reflects 60% across c and 55% along c, a contrast of 5 points.", "The absorption of a small sphere of it in water has no strong, clear peak between 0.5 and 5 eV, but rises to 38 μm² per μm³ by 5 eV. The sphere's plasmon needs ε₁ near −3.5 and a small ε₂.", "From 4.33 eV to 5.59 eV, ε₁ is negative for one polarisation and positive for another, and that is the widest of several such stretches. But to count as hyperbolic it has to be larger in size than ε₂ in both, and no such range is 0.05 eV wide. Within that stretch it comes nearest at 5.36 eV, where ε is −4.0 + 12i across c and 3.3 + 11i along c."]}, "run_times": {"this_property": ["r²SCAN single point with independent-particle optics (8 atoms, 2,352 k-points, 1,176-point k-mesh for the optics, 112 bands, k·p interpolation between the k-points, spin-polarised): 74 s on 16 vCPUs (AMD EPYC)."]}}